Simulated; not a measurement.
{"material": "VAu₂ on SiGe(110)", "family": "metallic compounds on silicon and germanium", "design": {"semiconductor": "SiGe", "face": "(110)", "contact": "VAu2"}, "name": "VAu₂ on SiGe(110)", "semiconductor": "SiGe", "semiconductor_face": "(110)", "contact": "VAu2", "contact_structure": "relaxed from COD 1510476", "contact_space_group": "Cmcm", "spin": "none, so any magnetic order is left out", "terminating_element": null, "segregated_element": null, "method": "Periodic cells of alternating semiconductor and contact, each with two interfaces and its own orientation of the contact, which takes the strain. The learned potential PET-MAD chose each cell's endings and arrangement. Our DFT code then relaxed all but the semiconductor's middle in r²SCAN (PAW, 480 eV). A barrier joins r²SCAN's Fermi level to the bulk's HSE06 band edges through the electrostatic potential in that middle, with spin–orbit coupling in the valence edge. It and the interface energy are means of the cell's two interfaces. The interface energy is against the bulk semiconductor and the strained contact, whose strain energy is the learned potential's, at the chemical potentials given, which are in the middle of any range that is left free, and against the pure element for any added atoms. That with no reservoir has each cell at the potentials that favour it least, of those that the two crystals allow. A relaxation has settled once its forces are under 0.12 eV/Å and the next step promises under 0.03 eV, or once they are under 0.35 eV/Å and two steps have gained under 0.03 eV.", "check_against_measurements": {"summary": "This method failed its comparison with measurements on such contacts. Against published barriers of 12 compound contacts on Si and Ge, half of them sputtered nitrides and most with one reading, it was 0.30 eV off (root mean square). The difference between two contacts was 0.36 eV off, which is worse than the 0.26 eV of predicting none, and had the right sign in only 7 of 18 pairs that differ by 0.2 eV or more. Three of the nitrides, including the worst miss, had an amorphous layer at the interface, which the calculation lacks, but it fails without them too. SiGe and interface energies are unchecked. So these values are this method's, and aren't known to be a real contact's.", "properties": {}}, "notes": ["every interface is clean and at 0 K; the search lets the outer 3 to 4 Å of each crystal mix, which for a reactive metal can take up most or all of the contact, as that may be only 11 Å thick", "the search is short and can miss the lowest arrangement, and the barriers have no image lowering or band bending", "the k-mesh is shifted to leave out the zone's centre, so states at a band's very edge aren't sampled; a negative barrier means that the Fermi level lies in the band, and its size is rough", "VASP supplied the band edges' small steps from the k-mesh to the true extrema, and the spin–orbit shift", "SiGe is an ordered crystal, which stands for the alloy with equal parts"], "caution": "Some of these results are doubtful; see the notes after them.", "electron_barrier_eV": 0.84, "hole_barrier_eV": 0.2, "hse06_band_gap_eV": 1.03, "interface_energy_J_per_m2": 0.65, "interface_energy_with_no_reservoir_J_per_m2": 0.65, "values_are": "means over the cells", "cells_without_a_result": 0, "barrier_standard_error_eV": 0.07, "barrier_standard_error_is": "from the 0.14 eV by which such a contact's cells usually scatter", "chemical_potentials_against_the_elements_eV": {"Si": 0.01, "Ge": 0.01, "V": 0.02, "Au": 0.02}, "cells": [{"contact_face": "(311)", "contact_strains_percent": [2.0, -3.7], "area_angstrom2": 87.0, "formula": "Au47Ge56Si56V22", "electron_barrier_eV": 0.82, "hole_barrier_eV": 0.21, "interface_energy_J_per_m2": 0.57, "k_mesh": [4, 2, 1], "largest_force_eV_per_angstrom": 0.098, "relaxation_settled": true, "thickest_mixed_layer_angstrom": 4.8, "contact_atoms": 69, "contact_atoms_over_3.6_angstrom_from_the_semiconductors": 24, "structure_from_the_learned_potential": {"lattice_angstrom": [[3.921, 5.545, 0.0], [-11.762, 5.545, 0.0], [5.929, 0.185, 40.505]], "species": ["V", "V", "V", "V", "Au", "Au", "Au", "Au", "Au", "Au", "Au", "Au", "Ge", "Si", "V", "V", "Au", "Au", "Au", "Au", "Si", "Si", "Au", "Si", "V", "Ge", "Si", "Au", "Au", "Au", "Ge", "Ge", "Si", "Ge", "Ge", "Si", "Si", "Ge", "Ge", "Ge", "Ge", "Si", "Ge", "Si", "Ge", "Si", "Si", "Si", "Si", "Si", "Si", "Ge", "Ge", "Ge", "Ge", "Si", "Si", "Si", "Si", "Ge", "Ge", "Ge", "Ge", "Si", "Si", "Si", "Si", "Ge", "Ge", "Ge", "Ge", "Si", "Si", "Si", "Si", "Ge", "Ge", "Ge", "Ge", "Si", "Si", "Si", "Si", "Ge", "Ge", "Ge", "Ge", "Si", "Si", "Si", "Si", "Ge", "Ge", "Ge", "Ge", "Si", "Si", "Si", "Si", "Ge", "Ge", "Ge", "Ge", "Si", "Si", "Si", "Si", "Ge", "Ge", "Ge", "Ge", "Ge", "Si", "Si", "Ge", "Ge", "Ge", "Si", "Si", "Si", "Ge", "Ge", "Ge", "Si", "Si", "Si", "Ge", "Au", "Ge", "Au", "Ge", "Ge", "Si", "V", "Au", "Au", "Au", "V", "Au", "Ge", "V", "Au", "Au", "Si", "Si", "Au", "Au", "Au", "Au", "Au", "Au", "Au", "V", "Si", "V", "V", "V", "V", "V", "Au", "Au", "Au", "Au", "Au", "Au", "Au", "Au", "V", "V", "V", "V", "Au", "Au", "Au", "Au", "Au", "Au", "Au", "Au", "V", "V"], "cartesian_positions_angstrom": [[-2.058, 4.138, -18.444], [-6.255, 10.127, -18.138], [-8.393, 6.622, -18.121], [-0.386, 6.689, -18.38], [-3.205, 6.579, -18.135], [-7.485, 3.923, -17.998], [-1.688, 1.309, -18.088], [-8.755, 9.34, -17.894], [-5.943, 7.483, -17.649], [0.343, 4.261, -17.409], [-4.53, 3.68, -17.585], [-10.834, 7.026, -17.042], [-1.727, 5.579, -16.291], [-8.66, 5.2, -16.204], [-2.118, 3.079, -16.207], [-8.237, 7.539, -15.872], [-6.08, 5.269, -15.813], [-3.929, 7.9, -15.605], [-6.434, 9.322, -15.244], [2.321, 4.636, -15.308], [0.142, 3.142, -15.144], [-4.309, 3.63, -15.124], [-1.463, 7.112, -14.229], [-6.196, 7.184, -13.974], [-1.878, 4.186, -14.046], [-9.973, 7.38, -13.887], [0.281, 5.299, -13.812], [-1.948, 1.485, -13.863], [-4.092, 5.815, -13.79], [-8.118, 5.573, -13.784], [-7.633, 10.976, -13.676], [-1.901, 8.289, -12.013], [-5.888, 8.21, -11.816], [-7.872, 4.107, -11.845], [-3.88, 4.268, -11.821], [-1.958, 2.786, -11.83], [1.946, 2.828, -11.716], [-0.0, 4.208, -11.678], [-7.799, 9.649, -11.635], [-1.956, 6.999, -9.877], [-5.897, 6.863, -9.832], [-7.843, 5.456, -9.846], [-9.769, 6.903, -9.813], [-3.882, 5.574, -9.821], [-1.956, 1.414, -9.823], [-0.024, 5.618, -9.778], [-7.833, 11.107, -9.768], [-5.89, 8.286, -7.877], [-1.953, 8.333, -7.877], [-9.793, 8.311, -7.857], [-1.95, 2.799, -7.854], [-3.909, 4.18, -7.858], [0.019, 4.179, -7.847], [-7.853, 4.141, -7.845], [-7.836, 9.702, -7.824], [-7.846, 5.536, -5.888], [-3.916, 5.55, -5.886], [0.003, 0.003, -5.873], [0.005, 5.552, -5.879], [-5.884, 6.927, -5.89], [-1.953, 6.943, -5.902], [-9.798, 6.933, -5.885], [-1.953, 1.395, -5.893], [-5.881, 8.317, -3.921], [-5.881, 2.772, -3.921], [1.96, 2.772, -3.921], [-1.96, 2.772, -3.921], [-7.841, 4.158, -3.921], [-3.921, 4.158, -3.921], [-7.841, 9.703, -3.921], [0.0, 4.158, -3.921], [-7.841, 5.545, -1.96], [-3.921, 5.545, -1.96], [0.0, 0.0, -1.96], [0.0, 5.545, -1.96], [-5.881, 6.931, -1.96], [-1.96, 6.931, -1.96], [-9.802, 6.931, -1.96], [-1.96, 1.386, -1.96], [-5.881, 8.317, 0.0], [-5.881, 2.772, 0.0], [1.96, 2.772, 0.0], [-1.96, 2.772, 0.0], [-7.841, 4.158, 0.0], [-3.921, 4.158, 0.0], [-7.841, 9.703, 0.0], [0.0, 4.158, 0.0], [-7.841, 5.545, 1.96], [-3.921, 5.545, 1.96], [0.0, 0.0, 1.96], [0.0, 5.545, 1.96], [-5.881, 6.931, 1.96], [-1.96, 6.931, 1.96], [-9.802, 6.931, 1.96], [-1.96, 1.386, 1.96], [-5.881, 8.317, 3.921], [-5.881, 2.772, 3.921], [1.96, 2.772, 3.921], [-1.96, 2.772, 3.921], [-7.841, 4.158, 3.921], [-3.921, 4.158, 3.921], [-7.841, 9.703, 3.921], [0.0, 4.158, 3.921], [-7.86, 5.579, 5.855], [-3.914, 5.551, 5.852], [-0.018, 0.003, 5.881], [0.012, 5.497, 5.957], [-5.881, 6.937, 5.871], [-1.935, 6.903, 5.855], [-9.827, 6.956, 5.917], [-1.967, 1.393, 5.922], [-3.915, 4.142, 7.774], [-5.884, 8.366, 7.797], [-1.976, 2.747, 7.939], [-0.005, 4.137, 8.006], [-7.874, 9.695, 7.829], [-7.827, 4.187, 7.792], [-1.96, 8.322, 7.777], [-9.798, 8.251, 7.974], [-3.912, 5.644, 9.618], [-5.896, 6.956, 9.708], [-2.011, 1.358, 9.937], [-1.963, 7.021, 9.782], [3.918, 5.525, 9.794], [-0.046, 5.474, 10.086], [-7.736, 5.392, 9.878], [-9.731, 6.829, 9.968], [-6.763, 3.494, 11.153], [-4.183, 4.239, 11.494], [2.108, 2.583, 12.12], [-7.659, 9.631, 11.714], [-5.566, 8.162, 11.87], [-1.735, 2.338, 12.164], [-0.5, 7.364, 11.974], [-8.147, 4.407, 13.309], [-11.642, 6.267, 13.113], [-4.638, 6.032, 13.272], [-5.524, 3.245, 13.527], [1.187, 6.238, 13.783], [-1.999, 6.142, 13.785], [-3.184, 3.697, 13.823], [-0.62, 4.482, 12.237], [-7.116, 7.139, 13.746], [2.572, 4.109, 14.048], [-9.443, 6.332, 14.279], [0.766, 2.534, 15.177], [-6.704, 9.829, 15.173], [-5.204, 4.719, 15.736], [-0.68, 7.56, 15.77], [2.527, 5.49, 16.111], [-3.635, 8.037, 15.448], [-1.898, 2.79, 16.016], [-0.225, 4.913, 15.829], [-5.97, 7.094, 15.987], [-8.391, 7.819, 16.172], [-7.974, 5.33, 15.941], [-2.454, 5.464, 16.329], [0.473, 6.12, 17.85], [-5.416, 9.013, 17.428], [1.235, 3.406, 17.808], [-4.538, 6.436, 18.032], [-3.846, 3.646, 18.061], [-9.774, 6.174, 17.889], [-0.807, 1.49, 18.284], [-6.867, 4.249, 18.172], [-1.884, 7.151, 18.381], [-7.851, 9.7, 18.121], [-1.25, 4.434, 18.225], [-7.268, 6.994, 18.188], [-3.225, 5.148, 20.347], [-9.046, 7.89, 20.139], [-2.585, 2.456, 20.222], [-8.512, 5.231, 20.356], [-3.703, 7.948, 20.36], [2.028, 5.045, 20.115], [-0.59, 5.899, 20.546], [-6.389, 8.633, 20.22], [-5.805, 5.87, 20.445], [0.133, 3.042, 20.454], [-5.041, 3.285, 20.607], [-11.127, 5.854, 20.329]]}, "structure_relaxed_in_r2scan": {"lattice_angstrom": [[3.921, 5.545, 0.0], [-11.762, 5.545, 0.0], [5.96, 0.209, 40.408]], "species": ["V", "V", "V", "V", "Au", "Au", "Au", "Au", "Au", "Au", "Au", "Au", "Ge", "Si", "V", "V", "Au", "Au", "Au", "Au", "Si", "Si", "Au", "Si", "V", "Ge", "Si", "Au", "Au", "Au", "Ge", "Ge", "Si", "Ge", "Ge", "Si", "Si", "Ge", "Ge", "Ge", "Ge", "Si", "Ge", "Si", "Ge", "Si", "Si", "Si", "Si", "Si", "Si", "Ge", "Ge", "Ge", "Ge", "Si", "Si", "Si", "Si", "Ge", "Ge", "Ge", "Ge", "Si", "Si", "Si", "Si", "Ge", "Ge", "Ge", "Ge", "Si", "Si", "Si", "Si", "Ge", "Ge", "Ge", "Ge", "Si", "Si", "Si", "Si", "Ge", "Ge", "Ge", "Ge", "Si", "Si", "Si", "Si", "Ge", "Ge", "Ge", "Ge", "Si", "Si", "Si", "Si", "Ge", "Ge", "Ge", "Ge", "Si", "Si", "Si", "Si", "Ge", "Ge", "Ge", "Ge", "Ge", "Si", "Si", "Ge", "Ge", "Ge", "Si", "Si", "Si", "Ge", "Ge", "Ge", "Si", "Si", "Si", "Ge", "Au", "Ge", "Au", "Ge", "Ge", "Si", "V", "Au", "Au", "Au", "V", "Au", "Ge", "V", "Au", "Au", "Si", "Si", "Au", "Au", "Au", "Au", "Au", "Au", "Au", "V", "Si", "V", "V", "V", "V", "V", "Au", "Au", "Au", "Au", "Au", "Au", "Au", "Au", "V", "V", "V", "V", "Au", "Au", "Au", "Au", "Au", "Au", "Au", "Au", "V", "V"], "cartesian_positions_angstrom": [[-2.197, 4.093, -18.374], [-6.085, 9.756, -18.306], [-8.669, 6.615, -18.261], [-0.556, 6.238, -18.33], [-3.326, 6.59, -18.197], [-7.379, 3.99, -17.833], [-1.863, 1.302, -17.997], [-8.731, 9.337, -17.926], [-6.154, 7.223, -17.54], [0.293, 3.738, -17.54], [-4.546, 3.273, -17.46], [-11.069, 6.457, -16.894], [-2.101, 5.536, -16.167], [-8.824, 5.265, -16.253], [-2.018, 3.035, -16.039], [-8.426, 7.578, -15.887], [-6.042, 5.06, -15.66], [-3.923, 7.639, -15.684], [-6.295, 9.068, -15.262], [2.18, 5.035, -15.607], [0.29, 3.333, -15.119], [-4.254, 3.486, -15.02], [-1.565, 7.066, -14.115], [-6.247, 7.049, -13.855], [-1.796, 4.167, -13.947], [-10.084, 7.308, -13.855], [0.286, 5.421, -13.784], [-1.811, 1.454, -13.686], [-4.09, 5.732, -13.707], [-8.19, 5.557, -13.822], [-7.563, 10.773, -13.854], [-1.932, 8.295, -11.943], [-5.922, 8.203, -11.771], [-7.907, 4.11, -11.847], [-3.894, 4.23, -11.728], [-1.929, 2.832, -11.711], [1.919, 2.791, -11.706], [0.033, 4.248, -11.662], [-7.841, 9.641, -11.682], [-1.969, 6.995, -9.831], [-5.912, 6.856, -9.802], [-7.858, 5.452, -9.838], [-9.785, 6.892, -9.798], [-3.892, 5.58, -9.766], [-1.944, 1.415, -9.76], [-0.018, 5.635, -9.744], [-7.846, 11.092, -9.788], [-5.898, 8.282, -7.861], [-1.961, 8.34, -7.853], [-9.799, 8.306, -7.852], [-1.944, 2.806, -7.815], [-3.91, 4.173, -7.828], [0.022, 4.179, -7.831], [-7.864, 4.137, -7.843], [-7.842, 9.694, -7.837], [-7.852, 5.534, -5.887], [-3.919, 5.557, -5.874], [0.004, -0.004, -5.883], [0.005, 5.556, -5.873], [-5.892, 6.928, -5.881], [-1.955, 6.944, -5.891], [-9.802, 6.934, -5.881], [-1.948, 1.39, -5.875], [-5.881, 8.317, -3.921], [-5.881, 2.772, -3.921], [1.96, 2.772, -3.921], [-1.96, 2.772, -3.921], [-7.841, 4.158, -3.921], [-3.921, 4.158, -3.921], [-7.841, 9.703, -3.921], [0.0, 4.158, -3.921], [-7.841, 5.545, -1.96], [-3.921, 5.545, -1.96], [0.0, 0.0, -1.96], [0.0, 5.545, -1.96], [-5.881, 6.931, -1.96], [-1.96, 6.931, -1.96], [-9.802, 6.931, -1.96], [-1.96, 1.386, -1.96], [-5.881, 8.317, 0.0], [-5.881, 2.772, 0.0], [1.96, 2.772, 0.0], [-1.96, 2.772, 0.0], [-7.841, 4.158, 0.0], [-3.921, 4.158, 0.0], [-7.841, 9.703, 0.0], [0.0, 4.158, 0.0], [-7.841, 5.545, 1.96], [-3.921, 5.545, 1.96], [0.0, 0.0, 1.96], [0.0, 5.545, 1.96], [-5.881, 6.931, 1.96], [-1.96, 6.931, 1.96], [-9.802, 6.931, 1.96], [-1.96, 1.386, 1.96], [-5.881, 8.317, 3.921], [-5.881, 2.772, 3.921], [1.96, 2.772, 3.921], [-1.96, 2.772, 3.921], [-7.841, 4.158, 3.921], [-3.921, 4.158, 3.921], [-7.841, 9.703, 3.921], [0.0, 4.158, 3.921], [-7.849, 5.586, 5.846], [-3.913, 5.55, 5.85], [-0.013, 0.005, 5.873], [0.013, 5.508, 5.931], [-5.873, 6.942, 5.87], [-1.939, 6.906, 5.854], [-9.82, 6.954, 5.915], [-1.964, 1.39, 5.909], [-3.92, 4.13, 7.766], [-5.876, 8.385, 7.785], [-1.967, 2.75, 7.908], [-0.004, 4.142, 7.957], [-7.868, 9.7, 7.817], [-7.821, 4.203, 7.78], [-1.969, 8.32, 7.766], [-9.79, 8.266, 7.955], [-3.926, 5.626, 9.603], [-5.885, 6.98, 9.699], [-2.016, 1.35, 9.897], [-2.0, 7.012, 9.755], [3.925, 5.544, 9.77], [-0.058, 5.488, 9.997], [-7.731, 5.431, 9.846], [-9.719, 6.844, 9.955], [-6.826, 3.528, 11.147], [-4.226, 4.328, 11.532], [2.159, 2.584, 12.123], [-7.639, 9.674, 11.72], [-5.527, 8.2, 11.846], [-1.768, 2.33, 12.106], [-0.543, 7.43, 11.903], [-8.183, 4.382, 13.388], [-11.661, 6.371, 13.106], [-4.567, 6.128, 13.332], [-5.592, 3.231, 13.48], [1.161, 6.235, 13.785], [-1.89, 6.111, 13.76], [-3.241, 3.631, 13.737], [-0.65, 4.48, 12.109], [-7.093, 7.13, 13.676], [2.628, 4.196, 14.003], [-9.437, 6.425, 14.202], [0.788, 2.448, 15.347], [-6.708, 9.963, 15.236], [-5.195, 4.699, 15.698], [-0.68, 7.53, 15.695], [2.52, 5.468, 16.15], [-3.573, 8.085, 15.526], [-1.915, 2.75, 15.915], [-0.217, 4.863, 15.838], [-5.922, 7.113, 15.939], [-8.303, 7.848, 16.195], [-7.969, 5.457, 15.895], [-2.46, 5.418, 16.193], [0.451, 6.164, 17.804], [-5.42, 8.99, 17.455], [1.32, 3.387, 17.915], [-4.632, 6.354, 18.006], [-3.84, 3.624, 17.992], [-9.796, 6.165, 17.778], [-0.868, 1.579, 18.294], [-6.808, 4.296, 18.06], [-1.943, 7.098, 18.221], [-7.83, 9.736, 18.182], [-1.178, 4.412, 18.059], [-7.302, 7.003, 18.174], [-3.118, 5.345, 20.165], [-9.061, 8.056, 20.275], [-2.631, 2.672, 20.253], [-8.447, 5.343, 20.217], [-3.79, 8.074, 20.064], [2.004, 5.165, 20.051], [-0.597, 5.985, 20.46], [-6.409, 8.7, 20.27], [-5.708, 5.934, 20.584], [0.121, 3.135, 20.47], [-5.182, 3.151, 20.474], [-11.06, 5.984, 20.278]]}}, {"contact_face": "(311)", "contact_strains_percent": [2.2, -3.9], "area_angstrom2": 87.0, "formula": "Au50Ge55Si56V21", "electron_barrier_eV": 0.83, "hole_barrier_eV": 0.2, "interface_energy_J_per_m2": 0.63, "k_mesh": [4, 2, 1], "largest_force_eV_per_angstrom": 0.105, "relaxation_settled": true, "thickest_mixed_layer_angstrom": 4.5, "contact_atoms": 71, "contact_atoms_over_3.6_angstrom_from_the_semiconductors": 34, "structure_from_the_learned_potential": {"lattice_angstrom": [[-3.921, 5.545, 0.0], [-11.762, -5.545, 0.0], [2.989, 0.885, 40.872]], "species": ["V", "V", "Au", "Au", "Au", "V", "Au", "Au", "Au", "V", "Au", "Au", "Au", "V", "Au", "Au", "Au", "Au", "Au", "Au", "Au", "Si", "Si", "Ge", "Si", "Ge", "Si", "Ge", "Ge", "Ge", "Ge", "Si", "Si", "Si", "Ge", "Si", "Ge", "Si", "Ge", "Ge", "Si", "Ge", "Si", "Si", "Ge", "Si", "Si", "Si", "Si", "Ge", "Ge", "Ge", "Ge", "Si", "Si", "Si", "Si", "Ge", "Ge", "Ge", "Ge", "Si", "Si", "Si", "Si", "Ge", "Ge", "Ge", "Ge", "Si", "Si", "Si", "Si", "Ge", "Ge", "Ge", "Ge", "Si", "Si", "Si", "Si", "Ge", "Ge", "Ge", "Ge", "Si", "Si", "Si", "Si", "Ge", "Ge", "Ge", "Ge", "Si", "Si", "Si", "Si", "Ge", "Ge", "Ge", "Ge", "Si", "Si", "Si", "Si", "Ge", "Ge", "Ge", "Ge", "Si", "Ge", "Si", "Si", "Ge", "Ge", "Si", "Ge", "Si", "Ge", "Ge", "Ge", "Ge", "Si", "Si", "Si", "Au", "Au", "Ge", "Au", "V", "Ge", "Au", "Au", "Si", "Au", "Si", "Au", "Au", "V", "V", "Au", "Si", "V", "Au", "Au", "Si", "Au", "Ge", "Au", "Au", "Au", "Au", "Au", "Au", "V", "V", "V", "V", "Au", "Au", "V", "V", "Au", "Au", "Au", "Au", "V", "V", "Au", "Au", "Au", "Au", "V", "V", "Au", "Au", "Au", "Au", "V", "V", "Au", "Au"], "cartesian_positions_angstrom": [[-1.673, 1.241, -18.448], [-7.462, -1.61, -18.166], [-6.948, 1.184, -18.102], [-12.845, -1.662, -18.263], [-6.344, 3.992, -18.201], [-5.232, -0.871, -17.971], [-12.202, 1.172, -17.896], [-10.01, -0.734, -17.722], [-4.19, 2.048, -17.874], [-10.89, -3.599, -17.901], [-3.695, 4.848, -17.898], [-9.528, 2.065, -17.525], [-3.352, 0.055, -16.174], [-13.988, 0.46, -16.037], [-7.131, -0.527, -15.862], [-12.633, -4.114, -15.936], [-9.174, -2.56, -15.812], [-11.884, -1.318, -15.693], [-5.947, 2.74, -15.724], [-3.048, 3.411, -15.372], [-4.81, -2.099, -15.242], [-3.808, 5.417, -14.027], [-11.637, 0.113, -13.854], [-9.689, 1.559, -13.809], [-4.061, -0.185, -13.747], [-9.674, -4.059, -13.736], [-7.904, -0.004, -13.683], [-2.084, 1.24, -13.727], [-5.896, 1.356, -13.696], [-11.744, -1.332, -11.883], [-3.886, 4.186, -11.882], [-1.936, 2.771, -11.858], [-5.858, 2.789, -11.781], [-9.807, -2.74, -11.772], [-7.82, -1.398, -11.749], [-9.802, 2.736, -11.726], [-3.928, -1.432, -11.707], [-3.915, 5.54, -9.876], [-1.938, 1.412, -9.847], [-9.801, -4.165, -9.827], [-11.769, -0.026, -9.843], [-5.863, 1.401, -9.81], [-3.9, 0.018, -9.806], [-7.83, 0.0, -9.799], [-9.808, 1.36, -9.777], [-1.957, 2.769, -7.862], [-9.798, -2.776, -7.858], [-9.797, 2.769, -7.834], [-5.873, 2.778, -7.846], [-3.913, 4.167, -7.882], [-11.763, -1.39, -7.861], [-3.911, -1.38, -7.846], [-7.832, -1.387, -7.839], [-11.76, -0.003, -5.892], [-7.837, 0.001, -5.88], [-3.918, 0.0, -5.882], [-11.76, -5.548, -5.899], [-1.958, 1.389, -5.89], [-9.799, -4.158, -5.889], [-9.798, 1.384, -5.877], [-5.874, 1.39, -5.883], [-9.802, 2.772, -3.921], [-5.881, 2.772, -3.921], [-1.96, 2.772, -3.921], [-9.802, -2.772, -3.921], [-11.762, -1.386, -3.921], [-7.841, -1.386, -3.921], [-3.921, -1.386, -3.921], [-3.921, 4.158, -3.921], [-3.921, 0.0, -1.96], [-11.762, -5.545, -1.96], [-11.762, 0.0, -1.96], [-7.841, 0.0, -1.96], [-9.802, 1.386, -1.96], [-5.881, 1.386, -1.96], [-1.96, 1.386, -1.96], [-9.802, -4.158, -1.96], [-1.96, 2.772, 0.0], [-9.802, -2.772, 0.0], [-5.881, -2.772, 0.0], [-5.881, 2.772, 0.0], [-3.921, -1.386, 0.0], [-3.921, 4.158, 0.0], [-11.762, -1.386, 0.0], [-7.841, -1.386, 0.0], [-11.762, 0.0, 1.96], [-7.841, 0.0, 1.96], [-3.921, 0.0, 1.96], [-11.762, -5.545, 1.96], [-1.96, 1.386, 1.96], [-9.802, -4.158, 1.96], [-9.802, 1.386, 1.96], [-5.881, 1.386, 1.96], [-5.881, -2.772, 3.921], [-5.881, 2.772, 3.921], [-13.722, -2.772, 3.921], [-9.802, -2.772, 3.921], [-11.762, -1.386, 3.921], [-7.841, -1.386, 3.921], [-3.921, -1.386, 3.921], [-3.921, 4.158, 3.921], [-3.926, -0.013, 5.908], [0.001, -0.025, 5.895], [-11.769, -0.017, 5.921], [-7.841, 0.02, 5.873], [-9.814, 1.388, 5.899], [-5.878, 1.398, 5.899], [-1.956, 1.361, 5.852], [-9.804, -4.168, 5.865], [-9.784, -2.743, 7.788], [-3.91, 4.093, 7.84], [-13.724, -2.833, 7.818], [-5.902, -2.727, 7.852], [-7.863, -1.315, 7.854], [-3.91, -1.369, 7.907], [-5.897, 2.748, 7.9], [-11.776, -1.411, 7.906], [-15.636, -0.007, 9.743], [-1.942, 1.322, 9.772], [-9.764, -4.168, 9.68], [-9.834, 1.723, 9.995], [-5.895, 1.397, 9.901], [-7.901, 0.026, 9.893], [-11.748, -0.051, 9.954], [-3.97, -0.074, 9.979], [-4.638, -1.992, 11.408], [-13.252, -2.494, 11.49], [-9.868, -2.616, 11.57], [-7.437, -1.75, 11.462], [-9.925, -0.138, 11.721], [-3.746, 4.403, 11.882], [-5.763, 2.778, 11.971], [-7.647, 0.891, 12.732], [-12.274, -0.312, 12.341], [-2.696, -0.129, 12.362], [-1.086, 1.616, 13.529], [-10.36, -4.525, 13.281], [-11.421, 1.776, 13.37], [-11.15, -1.944, 13.752], [-13.516, -1.466, 14.101], [-3.604, 2.201, 13.689], [-9.649, 0.078, 14.224], [-4.528, 4.787, 14.253], [-8.95, 2.824, 14.233], [-5.287, 0.031, 13.852], [-3.116, -1.078, 14.652], [-7.523, -1.322, 14.704], [-11.884, -0.409, 15.74], [-12.495, -3.781, 15.887], [-5.981, 2.296, 15.374], [-9.63, -2.726, 15.834], [-3.189, 3.324, 16.25], [-8.517, 0.731, 16.296], [-3.913, 0.554, 16.428], [-6.937, -3.52, 16.223], [-1.545, -0.874, 16.627], [-14.249, 0.319, 16.326], [-8.174, 3.42, 16.736], [-1.935, 1.352, 18.348], [-7.826, -1.578, 17.86], [-12.313, 1.19, 17.867], [-6.696, 4.301, 18.491], [-12.974, -1.427, 18.256], [-7.148, 1.56, 18.469], [-10.875, -3.334, 18.367], [-5.357, -0.528, 18.592], [-3.74, 5.146, 18.378], [-9.758, 2.289, 18.366], [-10.25, -0.427, 18.572], [-4.525, 2.51, 18.577], [-13.645, 0.333, 20.365], [-7.854, 3.113, 20.688], [-8.242, 0.428, 20.674], [-2.437, 3.213, 20.563], [-9.094, -2.392, 20.324], [-3.449, 0.496, 20.505], [-10.914, 1.218, 20.704], [-5.159, 3.96, 20.812], [-11.726, -1.656, 20.732], [-6.016, 1.201, 20.935], [-6.51, -1.543, 20.901], [-12.388, -4.328, 20.791]]}, "structure_relaxed_in_r2scan": {"lattice_angstrom": [[-3.921, 5.545, 0.0], [-11.762, -5.545, 0.0], [3.16, 0.958, 40.734]], "species": ["V", "V", "Au", "Au", "Au", "V", "Au", "Au", "Au", "V", "Au", "Au", "Au", "V", "Au", "Au", "Au", "Au", "Au", "Au", "Au", "Si", "Si", "Ge", "Si", "Ge", "Si", "Ge", "Ge", "Ge", "Ge", "Si", "Si", "Si", "Ge", "Si", "Ge", "Si", "Ge", "Ge", "Si", "Ge", "Si", "Si", "Ge", "Si", "Si", "Si", "Si", "Ge", "Ge", "Ge", "Ge", "Si", "Si", "Si", "Si", "Ge", "Ge", "Ge", "Ge", "Si", "Si", "Si", "Si", "Ge", "Ge", "Ge", "Ge", "Si", "Si", "Si", "Si", "Ge", "Ge", "Ge", "Ge", "Si", "Si", "Si", "Si", "Ge", "Ge", "Ge", "Ge", "Si", "Si", "Si", "Si", "Ge", "Ge", "Ge", "Ge", "Si", "Si", "Si", "Si", "Ge", "Ge", "Ge", "Ge", "Si", "Si", "Si", "Si", "Ge", "Ge", "Ge", "Ge", "Si", "Ge", "Si", "Si", "Ge", "Ge", "Si", "Ge", "Si", "Ge", "Ge", "Ge", "Ge", "Si", "Si", "Si", "Au", "Au", "Ge", "Au", "V", "Ge", "Au", "Au", "Si", "Au", "Si", "Au", "Au", "V", "V", "Au", "Si", "V", "Au", "Au", "Si", "Au", "Ge", "Au", "Au", "Au", "Au", "Au", "Au", "V", "V", "V", "V", "Au", "Au", "V", "V", "Au", "Au", "Au", "Au", "V", "V", "Au", "Au", "Au", "Au", "V", "V", "Au", "Au", "Au", "Au", "V", "V", "Au", "Au"], "cartesian_positions_angstrom": [[-1.708, 1.286, -18.248], [-7.539, -1.598, -18.09], [-7.089, 1.238, -18.08], [-13.009, -1.599, -18.111], [-6.478, 4.035, -18.121], [-5.317, -0.721, -17.882], [-12.293, 1.186, -17.994], [-10.046, -0.647, -17.7], [-4.275, 2.124, -17.826], [-11.012, -3.516, -17.857], [-3.82, 4.904, -17.818], [-9.646, 2.136, -17.487], [-3.369, 0.133, -16.091], [-13.897, 0.346, -16.014], [-7.209, -0.517, -15.803], [-12.521, -4.258, -15.741], [-9.169, -2.624, -15.893], [-11.777, -1.396, -15.632], [-6.062, 2.614, -15.715], [-2.976, 3.263, -15.446], [-4.88, -2.027, -15.226], [-3.671, 5.254, -14.073], [-11.581, 0.104, -13.819], [-9.673, 1.593, -13.792], [-4.1, -0.184, -13.687], [-9.618, -4.096, -13.758], [-7.918, 0.019, -13.6], [-2.212, 1.36, -13.707], [-5.922, 1.351, -13.628], [-11.732, -1.333, -11.855], [-3.913, 4.212, -11.85], [-1.947, 2.814, -11.786], [-5.878, 2.809, -11.734], [-9.826, -2.787, -11.767], [-7.848, -1.432, -11.726], [-9.813, 2.731, -11.694], [-3.945, -1.426, -11.66], [-3.928, 5.558, -9.843], [-1.954, 1.419, -9.816], [-9.803, -4.176, -9.815], [-11.769, -0.034, -9.817], [-5.883, 1.39, -9.797], [-3.909, 0.026, -9.775], [-7.851, -0.011, -9.791], [-9.822, 1.358, -9.761], [-1.965, 2.771, -7.839], [-9.798, -2.782, -7.852], [-9.803, 2.765, -7.824], [-5.885, 2.768, -7.834], [-3.93, 4.159, -7.875], [-11.767, -1.4, -7.848], [-3.921, -1.382, -7.832], [-7.839, -1.387, -7.831], [-11.762, -0.008, -5.888], [-7.843, -0.004, -5.876], [-3.922, -0.004, -5.874], [-11.765, -5.553, -5.897], [-1.965, 1.384, -5.88], [-9.805, -4.161, -5.886], [-9.804, 1.384, -5.87], [-5.883, 1.384, -5.874], [-9.802, 2.772, -3.921], [-5.881, 2.772, -3.921], [-1.96, 2.772, -3.921], [-9.802, -2.772, -3.921], [-11.762, -1.386, -3.921], [-7.841, -1.386, -3.921], [-3.921, -1.386, -3.921], [-3.921, 4.158, -3.921], [-3.921, 0.0, -1.96], [-11.762, -5.545, -1.96], [-11.762, 0.0, -1.96], [-7.841, 0.0, -1.96], [-9.802, 1.386, -1.96], [-5.881, 1.386, -1.96], [-1.96, 1.386, -1.96], [-9.802, -4.158, -1.96], [-1.96, 2.772, 0.0], [-9.802, -2.772, 0.0], [-5.881, -2.772, 0.0], [-5.881, 2.772, 0.0], [-3.921, -1.386, 0.0], [-3.921, 4.158, 0.0], [-11.762, -1.386, 0.0], [-7.841, -1.386, 0.0], [-11.762, 0.0, 1.96], [-7.841, 0.0, 1.96], [-3.921, 0.0, 1.96], [-11.762, -5.545, 1.96], [-1.96, 1.386, 1.96], [-9.802, -4.158, 1.96], [-9.802, 1.386, 1.96], [-5.881, 1.386, 1.96], [-5.881, -2.772, 3.921], [-5.881, 2.772, 3.921], [-13.722, -2.772, 3.921], [-9.802, -2.772, 3.921], [-11.762, -1.386, 3.921], [-7.841, -1.386, 3.921], [-3.921, -1.386, 3.921], [-3.921, 4.158, 3.921], [-3.916, 0.007, 5.886], [0.013, -0.025, 5.885], [-11.777, -0.008, 5.905], [-7.832, 0.023, 5.852], [-9.816, 1.379, 5.884], [-5.876, 1.409, 5.903], [-1.938, 1.372, 5.87], [-9.811, -4.157, 5.86], [-9.81, -2.699, 7.748], [-3.881, 4.11, 7.832], [-13.702, -2.832, 7.847], [-5.88, -2.733, 7.805], [-7.843, -1.348, 7.803], [-3.905, -1.339, 7.878], [-5.884, 2.794, 7.882], [-11.79, -1.355, 7.917], [-15.618, 0.004, 9.73], [-1.939, 1.328, 9.83], [-9.784, -4.094, 9.66], [-9.747, 1.581, 9.894], [-5.888, 1.498, 9.919], [-7.838, 0.072, 9.738], [-11.753, 0.067, 9.919], [-4.018, -0.013, 9.918], [-4.819, -1.989, 11.193], [-13.273, -2.689, 11.719], [-9.94, -2.549, 11.557], [-7.561, -1.377, 11.58], [-10.071, -0.104, 11.853], [-3.625, 4.395, 11.842], [-5.632, 2.754, 12.086], [-7.959, 1.295, 12.698], [-12.413, -0.266, 12.287], [-2.917, -0.258, 12.268], [-1.013, 1.586, 13.998], [-10.452, -4.407, 13.268], [-11.559, 1.957, 13.218], [-11.134, -1.753, 13.731], [-13.617, -1.343, 14.086], [-3.491, 2.055, 13.872], [-9.936, 0.403, 14.32], [-4.614, 4.671, 14.094], [-9.236, 3.362, 14.094], [-5.773, 0.608, 14.182], [-3.203, -1.039, 14.576], [-7.888, -1.136, 14.467], [-12.054, -0.06, 15.736], [-12.396, -2.84, 16.114], [-6.004, 2.756, 15.956], [-9.615, -2.397, 16.055], [-3.336, 3.589, 16.271], [-8.535, 0.986, 16.166], [-3.946, 0.692, 16.345], [-7.016, -3.274, 16.232], [-1.396, -0.095, 16.264], [-14.499, 0.636, 16.267], [-8.44, 3.609, 16.673], [-1.971, 1.622, 18.312], [-7.764, -1.209, 17.913], [-12.303, 1.538, 17.948], [-6.577, 4.43, 18.224], [-13.084, -1.071, 18.222], [-7.188, 1.711, 18.37], [-10.893, -3.031, 18.479], [-5.239, -0.252, 18.61], [-3.837, 5.423, 18.268], [-9.717, 2.606, 18.348], [-10.281, -0.141, 18.507], [-4.506, 2.683, 18.665], [-13.69, 0.554, 20.362], [-7.834, 3.311, 20.521], [-8.254, 0.592, 20.589], [-2.416, 3.38, 20.531], [-9.125, -2.118, 20.354], [-3.374, 0.605, 20.462], [-10.945, 1.447, 20.641], [-5.178, 4.229, 20.772], [-11.801, -1.344, 20.647], [-6.008, 1.449, 20.8], [-6.482, -1.332, 20.819], [-12.331, -4.08, 20.748]]}}, {"contact_face": "(100)", "contact_strains_percent": [0.9, -5.0], "area_angstrom2": 108.7, "formula": "Au83Ge71Si70V30", "electron_barrier_eV": 0.91, "hole_barrier_eV": 0.12, "interface_energy_J_per_m2": 0.65, "k_mesh": [4, 2, 1], "largest_force_eV_per_angstrom": 0.113, "relaxation_settled": true, "thickest_mixed_layer_angstrom": 0.4, "contact_atoms": 113, "contact_atoms_over_3.6_angstrom_from_the_semiconductors": 88, "structure_from_the_learned_potential": {"lattice_angstrom": [[3.921, 5.545, 0.0], [-11.762, 11.089, 0.0], [1.878, -2.708, 45.214]], "species": ["V", "V", "V", "V", "V", "V", "V", "V", "V", "V", "Au", "Au", "Au", "Au", "Au", "Au", "Au", "Au", "Au", "Au", "Au", "Au", "Au", "Au", "Au", "Au", "Au", "Au", "Au", "Au", "Ge", "Au", "Si", "Ge", "Si", "Ge", "Si", "Si", "Ge", "Si", "Ge", "Ge", "Si", "Ge", "Si", "Ge", "Ge", "Ge", "Ge", "Si", "Si", "Si", "Ge", "Ge", "Si", "Si", "Ge", "Si", "Ge", "Si", "Si", "Ge", "Si", "Si", "Si", "Si", "Si", "Ge", "Ge", "Ge", "Ge", "Ge", "Si", "Si", "Si", "Si", "Si", "Ge", "Ge", "Ge", "Ge", "Ge", "Si", "Si", "Si", "Si", "Si", "Ge", "Ge", "Ge", "Ge", "Ge", "Si", "Si", "Si", "Si", "Si", "Ge", "Ge", "Ge", "Ge", "Ge", "Si", "Si", "Si", "Si", "Si", "Ge", "Ge", "Ge", "Ge", "Ge", "Si", "Si", "Si", "Si", "Si", "Ge", "Ge", "Ge", "Ge", "Ge", "Si", "Si", "Si", "Si", "Si", "Ge", "Ge", "Ge", "Ge", "Ge", "Si", "Si", "Si", "Si", "Si", "Ge", "Ge", "Ge", "Ge", "Ge", "Ge", "Ge", "Ge", "Ge", "Si", "Si", "Ge", "Si", "Si", "Si", "Si", "Si", "Si", "Si", "Ge", "Ge", "Ge", "Si", "Ge", "Ge", "Ge", "Ge", "Ge", "Si", "Ge", "Ge", "Si", "Si", "Si", "Si", "Au", "Au", "Au", "Au", "Au", "Au", "Au", "Au", "Au", "Au", "Au", "Au", "Au", "Au", "Au", "Au", "Au", "Au", "Au", "Au", "Au", "Au", "V", "V", "V", "V", "V", "V", "V", "V", "V", "V", "Au", "Au", "Au", "Au", "Au", "Au", "Au", "Au", "Au", "Au", "Au", "Au", "Au", "Au", "Au", "Au", "Au", "Au", "Au", "Au", "V", "V", "V", "V", "V", "V", "V", "V", "V", "V", "Au", "Au", "Au", "Au", "Au", "Au", "Au", "Au", "Au", "Au", "Au", "Au", "Au", "Au", "Au", "Au", "Au", "Au", "Au", "Au"], "cartesian_positions_angstrom": [[-8.092, 9.252, -19.238], [-8.958, 13.653, -19.257], [-3.408, 10.347, -19.185], [-1.529, 8.701, -19.194], [-0.793, 4.255, -19.235], [-7.846, 16.414, -19.244], [-7.069, 11.981, -19.208], [-6.216, 7.59, -19.155], [2.008, 6.976, -19.175], [-2.658, 5.835, -19.137], [-6.666, 14.354, -17.911], [-5.874, 9.964, -17.843], [-3.737, 8.009, -17.824], [0.33, 2.165, -17.872], [1.746, 4.605, -17.81], [-3.013, 3.519, -17.785], [-9.367, 11.329, -17.83], [-0.426, 6.508, -17.729], [-4.44, 12.544, -17.652], [-5.227, 5.363, -17.64], [-7.049, 12.091, -16.39], [2.1, 6.975, -16.309], [-2.812, 5.928, -16.264], [-5.934, 7.674, -16.157], [-3.74, 10.209, -16.052], [-7.814, 16.015, -15.98], [-1.535, 8.48, -15.92], [-9.533, 13.649, -15.884], [-7.909, 9.562, -15.858], [-0.18, 4.118, -15.774], [-6.187, 14.24, -15.29], [-2.906, 3.535, -14.897], [-3.881, 11.077, -13.862], [-5.825, 6.887, -13.824], [-7.898, 10.954, -13.839], [-1.846, 7.05, -13.804], [-3.792, 5.569, -13.8], [-0.048, 5.448, -13.798], [-9.74, 12.508, -13.723], [0.01, 0.138, -13.724], [1.857, 6.894, -13.67], [-5.929, 12.342, -13.622], [-5.841, 8.272, -11.85], [-3.926, 9.727, -11.852], [-1.932, 8.392, -11.816], [-7.826, 9.626, -11.82], [-7.844, 15.285, -11.801], [-0.01, 4.141, -11.78], [-3.88, 4.221, -11.772], [-9.786, 13.882, -11.772], [-5.915, 13.848, -11.751], [-1.977, 2.769, -11.735], [-1.941, 6.974, -9.847], [-5.873, 6.942, -9.837], [-3.914, 11.084, -9.853], [-7.841, 11.048, -9.854], [-9.78, 12.476, -9.818], [-0.008, 5.538, -9.821], [-5.889, 12.455, -9.796], [-7.828, 16.639, -9.813], [-3.901, 5.58, -9.803], [1.961, 6.918, -9.782], [-5.879, 8.316, -7.864], [-1.946, 8.33, -7.861], [-9.795, 13.856, -7.85], [-5.883, 13.846, -7.838], [-1.961, 2.768, -7.832], [-3.914, 9.708, -7.873], [0.001, 4.155, -7.852], [-3.906, 4.178, -7.846], [-7.843, 9.694, -7.862], [-7.832, 15.245, -7.852], [-7.842, 11.081, -5.892], [-3.915, 5.552, -5.88], [-3.917, 11.084, -5.894], [-11.759, 11.086, -5.886], [0.0, 5.541, -5.887], [-5.879, 12.467, -5.877], [-1.953, 6.941, -5.893], [-5.878, 6.935, -5.891], [-9.797, 12.475, -5.883], [1.963, 6.927, -5.875], [-5.881, 13.861, -3.921], [-1.96, 8.317, -3.921], [-5.881, 8.317, -3.921], [-9.802, 13.861, -3.921], [-1.96, 2.772, -3.921], [-7.841, 9.703, -3.921], [-3.921, 4.158, -3.921], [-3.921, 9.703, -3.921], [-7.841, 15.248, -3.921], [0.0, 4.158, -3.921], [-7.841, 11.089, -1.96], [-3.921, 5.545, -1.96], [-3.921, 11.089, -1.96], [0.0, 0.0, -1.96], [0.0, 5.545, -1.96], [-5.881, 12.475, -1.96], [-1.96, 6.931, -1.96], [-5.881, 6.931, -1.96], [-9.802, 12.475, -1.96], [1.96, 6.931, -1.96], [-5.881, 13.861, 0.0], [-1.96, 8.317, 0.0], [-5.881, 8.317, 0.0], [-9.802, 13.861, 0.0], [-1.96, 2.772, 0.0], [-7.841, 9.703, 0.0], [-3.921, 4.158, 0.0], [-3.921, 9.703, 0.0], [-7.841, 15.248, 0.0], [0.0, 4.158, 0.0], [-7.841, 11.089, 1.96], [-3.921, 5.545, 1.96], [-3.921, 11.089, 1.96], [-11.762, 11.089, 1.96], [0.0, 5.545, 1.96], [-5.881, 12.475, 1.96], [-1.96, 6.931, 1.96], [-5.881, 6.931, 1.96], [-9.802, 12.475, 1.96], [1.96, 6.931, 1.96], [-5.881, 13.861, 3.921], [-1.96, 8.317, 3.921], [-5.881, 8.317, 3.921], [1.96, 2.772, 3.921], [-1.96, 2.772, 3.921], [-7.841, 9.703, 3.921], [-3.921, 4.158, 3.921], [-3.921, 9.703, 3.921], [-7.841, 15.248, 3.921], [0.0, 4.158, 3.921], [-7.84, 11.087, 5.885], [-3.926, 5.54, 5.892], [-3.929, 11.074, 5.887], [-11.767, 11.084, 5.884], [0.004, 5.551, 5.886], [-5.878, 12.476, 5.885], [-1.962, 6.933, 5.894], [-5.89, 6.924, 5.894], [-9.806, 12.473, 5.886], [1.967, 6.942, 5.884], [-7.853, 15.231, 7.839], [-3.946, 9.675, 7.843], [-7.83, 9.705, 7.853], [-3.923, 4.159, 7.864], [-1.944, 2.797, 7.84], [-5.878, 13.87, 7.844], [0.013, 4.194, 7.87], [-9.819, 13.846, 7.86], [-1.97, 8.31, 7.871], [-5.899, 8.268, 7.893], [-7.837, 11.108, 9.809], [-7.854, 16.592, 9.824], [0.016, 5.618, 9.828], [-3.983, 11.039, 9.832], [-5.892, 12.504, 9.822], [2.001, 6.972, 9.812], [-9.827, 12.448, 9.819], [-3.915, 5.516, 9.856], [-5.913, 6.848, 9.86], [-1.98, 6.945, 9.859], [-3.993, 9.525, 11.717], [-7.909, 15.142, 11.767], [-7.796, 9.747, 11.772], [-1.868, 2.857, 11.786], [0.103, 4.294, 11.82], [-3.912, 4.129, 11.818], [-9.869, 13.769, 11.825], [-5.814, 13.884, 11.841], [-1.94, 8.293, 11.862], [-5.992, 8.146, 11.9], [-4.824, 11.693, 12.799], [2.855, 6.362, 12.856], [-10.097, 12.454, 13.79], [-7.528, 11.083, 13.854], [-6.246, 6.751, 13.886], [0.347, 5.74, 13.934], [-1.874, 7.421, 14.047], [-4.086, 5.023, 14.103], [-5.059, 9.322, 14.259], [-0.929, 3.196, 14.266], [-5.883, 13.644, 14.328], [-7.912, 15.445, 14.356], [-2.552, 9.788, 15.606], [0.518, 8.221, 15.621], [1.415, 3.806, 15.778], [-7.368, 8.652, 15.783], [-4.73, 11.624, 15.816], [2.716, 6.4, 15.82], [-9.507, 10.543, 15.827], [-4.041, 7.244, 15.822], [-8.204, 13.013, 15.84], [-1.903, 5.255, 15.829], [-5.136, 9.342, 17.165], [-7.85, 15.415, 17.18], [-4.371, 4.878, 17.151], [-0.806, 3.139, 17.171], [-5.931, 13.69, 17.189], [-1.577, 7.608, 17.166], [0.303, 5.996, 17.194], [-6.249, 6.472, 17.191], [-7.021, 10.976, 17.224], [-10.685, 12.588, 17.238], [-4.796, 11.599, 18.646], [-9.526, 10.463, 18.627], [1.409, 3.839, 18.604], [0.649, 8.299, 18.551], [-4.052, 7.164, 18.627], [-2.676, 9.727, 18.549], [-7.351, 8.636, 18.606], [-8.181, 13.095, 18.633], [2.762, 6.415, 18.644], [-1.904, 5.316, 18.631], [-5.03, 9.21, 20.207], [-5.828, 13.637, 20.198], [-10.548, 12.526, 20.184], [0.424, 5.894, 20.199], [-4.26, 4.762, 20.204], [-7.17, 11.028, 20.194], [-7.964, 15.467, 20.196], [-0.915, 3.267, 20.196], [-1.685, 7.722, 20.198], [-6.375, 6.583, 20.204], [-7.515, 8.68, 21.598], [-8.317, 13.126, 21.589], [2.666, 6.471, 21.6], [-2.02, 5.374, 21.611], [-2.8, 9.796, 21.618], [-4.689, 11.552, 21.61], [-9.41, 10.434, 21.598], [1.554, 3.789, 21.588], [0.783, 8.229, 21.605], [-3.907, 7.108, 21.608], [-7.18, 11.033, 22.997], [-7.984, 15.46, 22.998], [-0.908, 3.267, 23.003], [-1.666, 7.724, 23.018], [-6.367, 6.583, 23.012], [-5.038, 9.202, 23.006], [-5.848, 13.634, 22.998], [-10.555, 12.537, 22.992], [0.443, 5.891, 23.012], [-4.249, 4.761, 23.026], [-7.402, 8.637, 24.555], [-8.212, 13.077, 24.571], [2.791, 6.41, 24.586], [-1.869, 5.313, 24.596], [-2.673, 9.744, 24.668], [-9.57, 10.477, 24.554], [1.41, 3.848, 24.618], [0.69, 8.299, 24.655], [-4.004, 7.165, 24.567], [-4.816, 11.58, 24.548]]}, "structure_relaxed_in_r2scan": {"lattice_angstrom": [[3.921, 5.545, 0.0], [-11.762, 11.089, 0.0], [1.891, -2.694, 45.035]], "species": ["V", "V", "V", "V", "V", "V", "V", "V", "V", "V", "Au", "Au", "Au", "Au", "Au", "Au", "Au", "Au", "Au", "Au", "Au", "Au", "Au", "Au", "Au", "Au", "Au", "Au", "Au", "Au", "Ge", "Au", "Si", "Ge", "Si", "Ge", "Si", "Si", "Ge", "Si", "Ge", "Ge", "Si", "Ge", "Si", "Ge", "Ge", "Ge", "Ge", "Si", "Si", "Si", "Ge", "Ge", "Si", "Si", "Ge", "Si", "Ge", "Si", "Si", "Ge", "Si", "Si", "Si", "Si", "Si", "Ge", "Ge", "Ge", "Ge", "Ge", "Si", "Si", "Si", "Si", "Si", "Ge", "Ge", "Ge", "Ge", "Ge", "Si", "Si", "Si", "Si", "Si", "Ge", "Ge", "Ge", "Ge", "Ge", "Si", "Si", "Si", "Si", "Si", "Ge", "Ge", "Ge", "Ge", "Ge", "Si", "Si", "Si", "Si", "Si", "Ge", "Ge", "Ge", "Ge", "Ge", "Si", "Si", "Si", "Si", "Si", "Ge", "Ge", "Ge", "Ge", "Ge", "Si", "Si", "Si", "Si", "Si", "Ge", "Ge", "Ge", "Ge", "Ge", "Si", "Si", "Si", "Si", "Si", "Ge", "Ge", "Ge", "Ge", "Ge", "Ge", "Ge", "Ge", "Ge", "Si", "Si", "Ge", "Si", "Si", "Si", "Si", "Si", "Si", "Si", "Ge", "Ge", "Ge", "Si", "Ge", "Ge", "Ge", "Ge", "Ge", "Si", "Ge", "Ge", "Si", "Si", "Si", "Si", "Au", "Au", "Au", "Au", "Au", "Au", "Au", "Au", "Au", "Au", "Au", "Au", "Au", "Au", "Au", "Au", "Au", "Au", "Au", "Au", "Au", "Au", "V", "V", "V", "V", "V", "V", "V", "V", "V", "V", "Au", "Au", "Au", "Au", "Au", "Au", "Au", "Au", "Au", "Au", "Au", "Au", "Au", "Au", "Au", "Au", "Au", "Au", "Au", "Au", "V", "V", "V", "V", "V", "V", "V", "V", "V", "V", "Au", "Au", "Au", "Au", "Au", "Au", "Au", "Au", "Au", "Au", "Au", "Au", "Au", "Au", "Au", "Au", "Au", "Au", "Au", "Au"], "cartesian_positions_angstrom": [[-8.165, 9.104, -19.161], [-8.983, 13.508, -19.178], [-3.479, 10.229, -19.109], [-1.544, 8.775, -19.11], [-0.773, 4.328, -19.171], [-7.799, 16.521, -19.175], [-7.053, 12.086, -19.11], [-6.204, 7.656, -19.094], [1.958, 6.884, -19.143], [-2.72, 5.744, -19.095], [-6.712, 14.392, -17.859], [-5.98, 9.971, -17.81], [-3.74, 7.945, -17.796], [0.243, 2.192, -17.842], [1.799, 4.546, -17.834], [-2.99, 3.477, -17.779], [-9.321, 11.293, -17.732], [-0.485, 6.538, -17.73], [-4.44, 12.456, -17.648], [-5.271, 5.405, -17.618], [-6.986, 12.142, -16.308], [1.983, 6.925, -16.296], [-2.836, 5.883, -16.247], [-5.984, 7.666, -16.128], [-3.802, 10.164, -16.03], [-7.813, 16.104, -15.965], [-1.524, 8.492, -15.932], [-9.558, 13.619, -15.897], [-7.897, 9.625, -15.741], [-0.192, 4.222, -15.812], [-6.206, 14.33, -15.239], [-2.914, 3.524, -14.848], [-3.864, 11.063, -13.845], [-5.827, 6.877, -13.786], [-7.903, 10.987, -13.724], [-1.855, 7.05, -13.814], [-3.792, 5.572, -13.768], [-0.047, 5.459, -13.782], [-9.735, 12.528, -13.703], [0.035, 0.136, -13.665], [1.871, 6.881, -13.665], [-5.906, 12.334, -13.61], [-5.836, 8.268, -11.819], [-3.935, 9.726, -11.828], [-1.945, 8.397, -11.808], [-7.822, 9.606, -11.762], [-7.838, 15.282, -11.764], [-0.01, 4.136, -11.773], [-3.88, 4.208, -11.743], [-9.78, 13.896, -11.748], [-5.912, 13.847, -11.717], [-1.966, 2.762, -11.716], [-1.938, 6.969, -9.848], [-5.868, 6.931, -9.824], [-3.908, 11.081, -9.839], [-7.842, 11.049, -9.822], [-9.777, 12.478, -9.811], [-0.003, 5.538, -9.818], [-5.884, 12.439, -9.784], [-7.824, 16.645, -9.796], [-3.897, 5.578, -9.785], [1.963, 6.913, -9.778], [-5.875, 8.312, -7.857], [-1.945, 8.328, -7.863], [-9.793, 13.861, -7.848], [-5.882, 13.846, -7.835], [-1.958, 2.767, -7.83], [-3.914, 9.704, -7.864], [0.0, 4.157, -7.851], [-3.905, 4.172, -7.838], [-7.841, 9.689, -7.844], [-7.831, 15.247, -7.842], [-7.843, 11.083, -5.886], [-3.914, 5.55, -5.878], [-3.915, 11.082, -5.891], [-11.757, 11.088, -5.882], [-0.0, 5.54, -5.885], [-5.878, 12.466, -5.875], [-1.953, 6.942, -5.893], [-5.878, 6.934, -5.887], [-9.798, 12.48, -5.883], [1.962, 6.927, -5.875], [-5.881, 13.861, -3.921], [-1.96, 8.317, -3.921], [-5.881, 8.317, -3.921], [-9.802, 13.861, -3.921], [-1.96, 2.772, -3.921], [-7.841, 9.703, -3.921], [-3.921, 4.158, -3.921], [-3.921, 9.703, -3.921], [-7.841, 15.248, -3.921], [0.0, 4.158, -3.921], [-7.841, 11.089, -1.96], [-3.921, 5.545, -1.96], [-3.921, 11.089, -1.96], [0.0, 0.0, -1.96], [0.0, 5.545, -1.96], [-5.881, 12.475, -1.96], [-1.96, 6.931, -1.96], [-5.881, 6.931, -1.96], [-9.802, 12.475, -1.96], [1.96, 6.931, -1.96], [-5.881, 13.861, 0.0], [-1.96, 8.317, 0.0], [-5.881, 8.317, 0.0], [-9.802, 13.861, 0.0], [-1.96, 2.772, 0.0], [-7.841, 9.703, 0.0], [-3.921, 4.158, 0.0], [-3.921, 9.703, 0.0], [-7.841, 15.248, 0.0], [0.0, 4.158, 0.0], [-7.841, 11.089, 1.96], [-3.921, 5.545, 1.96], [-3.921, 11.089, 1.96], [-11.762, 11.089, 1.96], [0.0, 5.545, 1.96], [-5.881, 12.475, 1.96], [-1.96, 6.931, 1.96], [-5.881, 6.931, 1.96], [-9.802, 12.475, 1.96], [1.96, 6.931, 1.96], [-5.881, 13.861, 3.921], [-1.96, 8.317, 3.921], [-5.881, 8.317, 3.921], [1.96, 2.772, 3.921], [-1.96, 2.772, 3.921], [-7.841, 9.703, 3.921], [-3.921, 4.158, 3.921], [-3.921, 9.703, 3.921], [-7.841, 15.248, 3.921], [0.0, 4.158, 3.921], [-7.837, 11.087, 5.89], [-3.923, 5.541, 5.893], [-3.928, 11.073, 5.884], [-11.765, 11.087, 5.88], [0.008, 5.552, 5.89], [-5.877, 12.475, 5.88], [-1.96, 6.933, 5.893], [-5.889, 6.922, 5.892], [-9.804, 12.474, 5.887], [1.968, 6.944, 5.882], [-7.848, 15.231, 7.831], [-3.938, 9.667, 7.833], [-7.823, 9.705, 7.858], [-3.92, 4.159, 7.864], [-1.94, 2.809, 7.83], [-5.872, 13.878, 7.832], [0.018, 4.199, 7.88], [-9.814, 13.851, 7.858], [-1.962, 8.309, 7.869], [-5.892, 8.268, 7.888], [-7.83, 11.116, 9.812], [-7.848, 16.6, 9.796], [0.005, 5.637, 9.834], [-3.973, 11.04, 9.795], [-5.884, 12.505, 9.796], [2.003, 6.975, 9.79], [-9.822, 12.443, 9.812], [-3.898, 5.508, 9.856], [-5.892, 6.831, 9.849], [-1.988, 6.956, 9.86], [-3.982, 9.556, 11.721], [-7.889, 15.145, 11.739], [-7.78, 9.731, 11.77], [-1.858, 2.856, 11.784], [0.099, 4.305, 11.844], [-3.903, 4.116, 11.817], [-9.86, 13.793, 11.803], [-5.804, 13.892, 11.814], [-1.941, 8.305, 11.863], [-5.965, 8.15, 11.889], [-4.899, 11.698, 12.797], [2.897, 6.351, 12.824], [-10.05, 12.562, 13.823], [-7.564, 10.969, 13.923], [-6.292, 6.734, 13.861], [0.388, 5.767, 13.956], [-1.902, 7.418, 14.053], [-4.06, 5.042, 14.103], [-5.03, 9.33, 14.266], [-0.94, 3.161, 14.271], [-5.81, 13.737, 14.318], [-7.986, 15.366, 14.333], [-2.538, 9.741, 15.617], [0.498, 8.278, 15.63], [1.384, 3.827, 15.786], [-7.332, 8.613, 15.789], [-4.784, 11.669, 15.814], [2.761, 6.347, 15.821], [-9.612, 10.607, 15.852], [-4.098, 7.26, 15.828], [-8.11, 12.96, 15.865], [-1.851, 5.225, 15.831], [-5.099, 9.425, 17.128], [-7.901, 15.305, 17.168], [-4.337, 4.956, 17.114], [-0.851, 3.046, 17.135], [-5.888, 13.798, 17.173], [-1.619, 7.521, 17.125], [0.323, 6.093, 17.141], [-6.28, 6.377, 17.148], [-7.062, 10.856, 17.194], [-10.659, 12.701, 17.213], [-4.831, 11.611, 18.606], [-9.563, 10.478, 18.614], [1.368, 3.854, 18.586], [0.612, 8.302, 18.527], [-4.086, 7.166, 18.593], [-2.643, 9.715, 18.527], [-7.318, 8.617, 18.586], [-8.151, 13.081, 18.617], [2.792, 6.404, 18.609], [-1.867, 5.307, 18.595], [-4.996, 9.205, 20.144], [-5.804, 13.632, 20.148], [-10.523, 12.529, 20.142], [0.445, 5.885, 20.146], [-4.226, 4.748, 20.149], [-7.198, 11.025, 20.142], [-7.995, 15.475, 20.152], [-0.955, 3.271, 20.148], [-1.719, 7.724, 20.144], [-6.394, 6.581, 20.143], [-7.484, 8.734, 21.524], [-8.284, 13.19, 21.524], [2.69, 6.532, 21.533], [-1.999, 5.455, 21.538], [-2.769, 9.866, 21.535], [-4.717, 11.493, 21.534], [-9.442, 10.369, 21.532], [1.523, 3.727, 21.526], [0.743, 8.142, 21.529], [-3.943, 7.025, 21.536], [-7.2, 11.025, 22.901], [-8.006, 15.471, 22.915], [-0.954, 3.273, 22.915], [-1.708, 7.727, 22.92], [-6.389, 6.583, 22.917], [-5.003, 9.195, 22.903], [-5.812, 13.63, 22.912], [-10.527, 12.54, 22.909], [0.456, 5.887, 22.923], [-4.219, 4.747, 22.922], [-7.35, 8.608, 24.449], [-8.154, 13.069, 24.444], [2.811, 6.406, 24.47], [-1.853, 5.308, 24.477], [-2.642, 9.725, 24.524], [-9.578, 10.496, 24.432], [1.37, 3.859, 24.484], [0.631, 8.301, 24.536], [-4.066, 7.175, 24.468], [-4.854, 11.588, 24.441]]}}, {"contact_face": "(021)", "contact_strains_percent": [2.5, -3.8], "area_angstrom2": 87.0, "formula": "Au46Ge52Si52V23", "electron_barrier_eV": 0.78, "hole_barrier_eV": 0.25, "interface_energy_J_per_m2": 0.73, "rough_electron_barriers_at_the_semiconductors_upper_and_lower_faces_from_the_field_in_its_middle_eV": [0.6, 0.97], "k_mesh": [4, 2, 1], "largest_force_eV_per_angstrom": 0.109, "relaxation_settled": true, "thickest_mixed_layer_angstrom": 3.5, "contact_atoms": 69, "contact_atoms_over_3.6_angstrom_from_the_semiconductors": 33, "structure_from_the_learned_potential": {"lattice_angstrom": [[3.921, 5.545, 0.0], [-11.762, 5.545, 0.0], [3.041, 1.446, 38.649]], "species": ["V", "V", "V", "Au", "V", "Au", "Au", "Au", "Au", "Si", "V", "Si", "Au", "Au", "Si", "Si", "V", "V", "Au", "Ge", "Au", "Ge", "Au", "Au", "Ge", "Ge", "Au", "Au", "Au", "Ge", "Si", "Ge", "Si", "Si", "Ge", "Si", "Ge", "Si", "Ge", "Ge", "Si", "Si", "Si", "Ge", "Ge", "Si", "Si", "Si", "Si", "Ge", "Ge", "Ge", "Ge", "Si", "Si", "Si", "Si", "Ge", "Ge", "Ge", "Ge", "Si", "Si", "Si", "Si", "Ge", "Ge", "Ge", "Ge", "Si", "Si", "Si", "Si", "Ge", "Ge", "Ge", "Ge", "Si", "Si", "Si", "Si", "Ge", "Ge", "Ge", "Ge", "Si", "Si", "Si", "Si", "Ge", "Ge", "Ge", "Ge", "Si", "Si", "Si", "Si", "Ge", "Ge", "Ge", "Ge", "Ge", "Ge", "Ge", "Ge", "Si", "Si", "Si", "Si", "Si", "Si", "Ge", "Si", "Si", "Ge", "Ge", "Ge", "Ge", "Ge", "Si", "Ge", "Si", "Ge", "Si", "Si", "V", "Au", "Au", "Au", "Au", "V", "Au", "V", "V", "Au", "Au", "V", "Au", "Au", "Au", "Au", "Au", "V", "Au", "Au", "Au", "Au", "V", "V", "Au", "Au", "Au", "Au", "V", "V", "V", "V", "Au", "Au", "Au", "Au", "Au", "Au", "Au", "Au", "V", "V", "V", "V", "Au", "Au", "Au", "Au"], "cartesian_positions_angstrom": [[-6.796, 5.995, -16.162], [-1.1, 5.852, -16.151], [-6.185, 3.049, -16.032], [-0.903, 3.101, -15.985], [-0.072, 0.372, -15.763], [-7.485, 8.665, -15.508], [-3.998, 4.776, -15.537], [-4.826, 7.694, -15.433], [-9.134, 5.019, -15.212], [1.49, 6.667, -14.936], [-10.217, 7.444, -15.012], [-4.428, 2.376, -14.601], [0.645, 4.478, -14.27], [-6.188, 4.933, -13.76], [-7.173, 10.534, -13.615], [-3.116, 8.158, -13.693], [-2.427, 3.406, -13.71], [-0.425, 1.702, -13.613], [-1.869, 5.976, -13.536], [-7.873, 6.958, -13.628], [-5.202, 7.215, -12.6], [-10.029, 7.842, -12.238], [2.514, 4.851, -12.115], [-4.779, 2.607, -12.011], [-3.77, 4.959, -12.087], [-2.136, 2.08, -11.712], [-0.357, 3.967, -11.692], [-6.664, 9.259, -11.514], [-7.685, 3.875, -11.595], [-9.817, 6.808, -9.908], [-7.802, 10.848, -9.896], [-5.964, 7.118, -9.921], [-7.79, 5.509, -9.889], [-3.876, 5.838, -9.861], [-1.808, 7.096, -9.871], [-0.099, 5.381, -9.781], [-1.984, 1.087, -9.544], [-9.818, 8.249, -7.929], [-3.889, 4.262, -7.939], [-7.821, 4.213, -7.851], [-5.837, 2.858, -7.872], [-5.852, 8.338, -7.847], [-1.998, 2.757, -7.814], [-7.848, 9.64, -7.828], [-0.022, 4.081, -7.803], [-7.831, 5.556, -5.874], [-3.888, 5.561, -5.902], [-0.023, -0.012, -5.896], [-0.015, 5.522, -5.879], [-5.857, 6.936, -5.89], [-1.934, 6.971, -5.912], [-9.81, 6.919, -5.906], [-1.988, 1.374, -5.861], [-5.881, 8.317, -3.921], [-5.881, 2.772, -3.921], [1.96, 2.772, -3.921], [-1.96, 2.772, -3.921], [-7.841, 4.158, -3.921], [-3.921, 4.158, -3.921], [-7.841, 9.703, -3.921], [0.0, 4.158, -3.921], [-7.841, 5.545, -1.96], [-3.921, 5.545, -1.96], [0.0, 0.0, -1.96], [0.0, 5.545, -1.96], [-5.881, 6.931, -1.96], [-1.96, 6.931, -1.96], [-9.802, 6.931, -1.96], [-1.96, 1.386, -1.96], [-5.881, 8.317, 0.0], [-5.881, 2.772, 0.0], [1.96, 2.772, 0.0], [-1.96, 2.772, 0.0], [-7.841, 4.158, 0.0], [-3.921, 4.158, 0.0], [-7.841, 9.703, 0.0], [0.0, 4.158, 0.0], [-7.841, 5.545, 1.96], [-3.921, 5.545, 1.96], [0.0, 0.0, 1.96], [0.0, 5.545, 1.96], [-5.881, 6.931, 1.96], [-1.96, 6.931, 1.96], [-9.802, 6.931, 1.96], [-1.96, 1.386, 1.96], [-5.881, 8.317, 3.921], [-5.881, 2.772, 3.921], [1.96, 2.772, 3.921], [-1.96, 2.772, 3.921], [-7.841, 4.158, 3.921], [-3.921, 4.158, 3.921], [-7.841, 9.703, 3.921], [0.0, 4.158, 3.921], [-7.846, 5.546, 5.884], [-3.921, 5.553, 5.869], [-0.007, -0.005, 5.886], [-0.001, 5.545, 5.879], [-5.885, 6.939, 5.9], [-1.958, 6.934, 5.883], [-9.807, 6.93, 5.89], [-1.958, 1.388, 5.897], [-3.901, 4.137, 7.8], [-7.849, 4.162, 7.848], [0.002, 4.164, 7.842], [-7.868, 9.701, 7.854], [-1.961, 8.326, 7.843], [-9.819, 8.298, 7.868], [-1.943, 2.755, 7.881], [-5.899, 8.326, 7.878], [-3.899, 5.598, 9.691], [-7.87, 5.539, 9.815], [-1.93, 6.962, 9.815], [-0.013, 5.532, 9.813], [-7.867, 11.082, 9.823], [-9.828, 6.91, 9.836], [-5.894, 6.919, 9.831], [-1.987, 1.392, 9.883], [-7.884, 4.143, 11.763], [-3.97, 4.34, 11.681], [-1.957, 8.361, 11.783], [-7.902, 9.646, 11.756], [-9.848, 8.245, 11.84], [-0.037, 4.164, 11.776], [-2.001, 2.73, 11.935], [-5.644, 7.858, 12.054], [-6.051, 10.005, 13.396], [0.37, 5.723, 13.649], [-4.671, 5.99, 13.53], [-7.468, 5.373, 13.935], [-2.147, 7.205, 13.857], [-7.091, 8.084, 13.916], [-9.809, 7.171, 13.966], [-3.73, 3.017, 13.779], [-2.204, 4.533, 14.013], [3.072, 4.717, 14.206], [-1.283, 1.901, 14.158], [-4.328, 8.46, 14.78], [-5.588, 3.903, 15.673], [-0.042, 3.856, 15.788], [-6.002, 6.784, 16.065], [-6.559, 9.497, 16.093], [-0.491, 6.64, 16.118], [0.323, 0.956, 16.058], [-3.272, 6.08, 16.342], [-8.64, 5.906, 16.573], [-9.28, 8.643, 16.516], [-2.764, 3.297, 16.38], [2.166, 5.935, 16.501], [-4.036, 8.749, 16.844], [-7.771, 10.577, 18.358], [-1.874, 7.892, 18.323], [-0.464, 2.279, 18.218], [-6.4, 5.027, 18.284], [-1.454, 4.977, 18.13], [-7.446, 7.694, 18.319], [-9.478, 7.145, 18.858], [-3.524, 4.463, 18.679], [1.294, 4.285, 18.865], [-4.649, 7.13, 18.847], [0.757, 7.037, 18.655], [-5.26, 9.857, 19.097], [-7.73, 6.108, 20.683], [-1.675, 3.534, 20.474], [-8.214, 8.862, 20.622], [-2.332, 6.192, 20.528], [2.714, 6.221, 20.484], [-3.216, 8.866, 20.711], [-5.523, 8.233, 21.27], [0.492, 5.679, 21.004], [-10.569, 5.336, 21.685], [-4.311, 2.693, 20.962], [0.731, 2.504, 21.23], [-5.062, 5.411, 20.984]]}, "structure_relaxed_in_r2scan": {"lattice_angstrom": [[3.921, 5.545, 0.0], [-11.762, 5.545, 0.0], [3.154, 1.422, 38.505]], "species": ["V", "V", "V", "Au", "V", "Au", "Au", "Au", "Au", "Si", "V", "Si", "Au", "Au", "Si", "Si", "V", "V", "Au", "Ge", "Au", "Ge", "Au", "Au", "Ge", "Ge", "Au", "Au", "Au", "Ge", "Si", "Ge", "Si", "Si", "Ge", "Si", "Ge", "Si", "Ge", "Ge", "Si", "Si", "Si", "Ge", "Ge", "Si", "Si", "Si", "Si", "Ge", "Ge", "Ge", "Ge", "Si", "Si", "Si", "Si", "Ge", "Ge", "Ge", "Ge", "Si", "Si", "Si", "Si", "Ge", "Ge", "Ge", "Ge", "Si", "Si", "Si", "Si", "Ge", "Ge", "Ge", "Ge", "Si", "Si", "Si", "Si", "Ge", "Ge", "Ge", "Ge", "Si", "Si", "Si", "Si", "Ge", "Ge", "Ge", "Ge", "Si", "Si", "Si", "Si", "Ge", "Ge", "Ge", "Ge", "Ge", "Ge", "Ge", "Ge", "Si", "Si", "Si", "Si", "Si", "Si", "Ge", "Si", "Si", "Ge", "Ge", "Ge", "Ge", "Ge", "Si", "Ge", "Si", "Ge", "Si", "Si", "V", "Au", "Au", "Au", "Au", "V", "Au", "V", "V", "Au", "Au", "V", "Au", "Au", "Au", "Au", "Au", "V", "Au", "Au", "Au", "Au", "V", "V", "Au", "Au", "Au", "Au", "V", "V", "V", "V", "Au", "Au", "Au", "Au", "Au", "Au", "Au", "Au", "V", "V", "V", "V", "Au", "Au", "Au", "Au"], "cartesian_positions_angstrom": [[-6.961, 6.037, -16.066], [-1.222, 5.829, -16.077], [-6.318, 3.14, -15.969], [-0.933, 3.083, -15.991], [-0.116, 0.404, -15.814], [-7.622, 8.725, -15.563], [-4.068, 4.887, -15.464], [-4.912, 7.67, -15.323], [-9.251, 4.941, -15.045], [1.41, 6.745, -14.989], [-10.23, 7.448, -14.972], [-4.538, 2.418, -14.554], [0.586, 4.55, -14.3], [-6.27, 4.905, -13.669], [-7.333, 10.575, -13.598], [-3.129, 8.087, -13.642], [-2.462, 3.453, -13.766], [-0.536, 1.732, -13.585], [-1.756, 5.982, -13.327], [-7.883, 7.034, -13.608], [-5.399, 7.272, -12.567], [-10.078, 7.741, -12.237], [2.381, 4.879, -12.151], [-4.778, 2.663, -11.915], [-3.82, 5.031, -12.102], [-2.206, 2.18, -11.692], [-0.294, 3.944, -11.672], [-6.829, 9.287, -11.469], [-7.728, 3.799, -11.522], [-9.779, 6.807, -9.892], [-7.77, 10.871, -9.826], [-5.924, 7.104, -9.896], [-7.755, 5.503, -9.879], [-3.85, 5.821, -9.833], [-1.778, 7.06, -9.835], [-0.068, 5.355, -9.756], [-1.959, 1.087, -9.565], [-9.777, 8.254, -7.903], [-3.862, 4.243, -7.925], [-7.799, 4.208, -7.838], [-5.814, 2.85, -7.854], [-5.838, 8.351, -7.827], [-1.964, 2.738, -7.804], [-7.825, 9.658, -7.78], [0.011, 4.057, -7.786], [-7.814, 5.552, -5.868], [-3.873, 5.557, -5.902], [-0.008, -0.0, -5.87], [-0.002, 5.516, -5.878], [-5.841, 6.929, -5.89], [-1.921, 6.964, -5.906], [-9.79, 6.913, -5.9], [-1.98, 1.367, -5.851], [-5.881, 8.317, -3.921], [-5.881, 2.772, -3.921], [1.96, 2.772, -3.921], [-1.96, 2.772, -3.921], [-7.841, 4.158, -3.921], [-3.921, 4.158, -3.921], [-7.841, 9.703, -3.921], [0.0, 4.158, -3.921], [-7.841, 5.545, -1.96], [-3.921, 5.545, -1.96], [0.0, 0.0, -1.96], [0.0, 5.545, -1.96], [-5.881, 6.931, -1.96], [-1.96, 6.931, -1.96], [-9.802, 6.931, -1.96], [-1.96, 1.386, -1.96], [-5.881, 8.317, 0.0], [-5.881, 2.772, 0.0], [1.96, 2.772, 0.0], [-1.96, 2.772, 0.0], [-7.841, 4.158, 0.0], [-3.921, 4.158, 0.0], [-7.841, 9.703, 0.0], [0.0, 4.158, 0.0], [-7.841, 5.545, 1.96], [-3.921, 5.545, 1.96], [0.0, 0.0, 1.96], [0.0, 5.545, 1.96], [-5.881, 6.931, 1.96], [-1.96, 6.931, 1.96], [-9.802, 6.931, 1.96], [-1.96, 1.386, 1.96], [-5.881, 8.317, 3.921], [-5.881, 2.772, 3.921], [1.96, 2.772, 3.921], [-1.96, 2.772, 3.921], [-7.841, 4.158, 3.921], [-3.921, 4.158, 3.921], [-7.841, 9.703, 3.921], [0.0, 4.158, 3.921], [-7.829, 5.543, 5.876], [-3.904, 5.548, 5.874], [0.014, -0.008, 5.892], [0.014, 5.54, 5.877], [-5.87, 6.938, 5.896], [-1.941, 6.933, 5.88], [-9.788, 6.931, 5.882], [-1.943, 1.384, 5.894], [-3.874, 4.134, 7.809], [-7.813, 4.153, 7.827], [0.024, 4.158, 7.833], [-7.833, 9.702, 7.868], [-1.928, 8.317, 7.842], [-9.79, 8.309, 7.847], [-1.922, 2.747, 7.878], [-5.864, 8.323, 7.87], [-3.859, 5.588, 9.697], [-7.834, 5.545, 9.768], [-1.882, 6.946, 9.81], [0.038, 5.519, 9.796], [-7.825, 11.106, 9.826], [-9.781, 6.931, 9.81], [-5.852, 6.922, 9.827], [-1.959, 1.399, 9.888], [-7.806, 4.135, 11.698], [-3.919, 4.353, 11.719], [-1.898, 8.36, 11.761], [-7.935, 9.725, 11.798], [-9.799, 8.233, 11.821], [0.02, 4.169, 11.771], [-1.954, 2.77, 11.916], [-5.492, 7.838, 12.041], [-5.958, 10.022, 13.315], [0.344, 5.691, 13.677], [-4.626, 6.036, 13.538], [-7.352, 5.409, 13.822], [-2.182, 7.282, 13.857], [-7.148, 8.162, 13.726], [-9.794, 7.13, 13.934], [-3.712, 3.003, 13.803], [-2.319, 4.614, 14.19], [3.161, 4.886, 14.222], [-1.288, 1.986, 14.167], [-4.348, 8.622, 14.856], [-5.594, 3.928, 15.696], [-0.055, 3.927, 15.846], [-6.03, 6.798, 15.948], [-6.629, 9.481, 16.033], [-0.577, 6.679, 16.069], [0.342, 1.056, 16.044], [-3.349, 6.021, 16.412], [-8.683, 5.888, 16.453], [-9.298, 8.654, 16.446], [-2.762, 3.25, 16.48], [2.077, 5.951, 16.494], [-4.13, 8.703, 16.886], [-7.77, 10.65, 18.25], [-1.926, 7.939, 18.263], [-0.533, 2.288, 18.181], [-6.516, 5.056, 18.194], [-1.469, 5.002, 18.115], [-7.431, 7.693, 18.155], [-9.586, 7.083, 18.749], [-3.688, 4.423, 18.718], [1.274, 4.272, 18.768], [-4.704, 7.059, 18.889], [0.654, 6.983, 18.643], [-5.363, 9.755, 19.147], [-7.779, 6.123, 20.513], [-1.751, 3.532, 20.404], [-8.284, 8.864, 20.364], [-2.411, 6.203, 20.44], [2.583, 6.247, 20.406], [-3.216, 8.852, 20.659], [-5.815, 8.132, 21.316], [0.38, 5.565, 20.942], [-10.674, 5.351, 21.542], [-4.341, 2.651, 20.907], [0.701, 2.529, 21.066], [-5.163, 5.35, 20.98]]}}], "notes_on_the_results": {"notes": ["at hole barriers under 0.13 eV the Fermi level is inside r²SCAN's own valence band, whose holes may hold the barrier up", "in 3 of its 4 cells the two crystals have mixed, so the interface isn't abrupt: the barrier there is that of the mixed layer found, and not of the contact's own crystal and face, and the interface energy includes the heat of that reaction, as far as this thin cell and short search let it go"]}, "run_times": ["structure search with the learned potential PET-MAD, 8 runs (87 to 254 atoms): 567 to 1,634 s each on 16 vCPUs (AMD EPYC).", "r²SCAN relaxation in our DFT code, 3 runs (173 to 182 atoms): 435 to 1,070 s each on 16 vCPUs (AMD EPYC).", "r²SCAN single point in our DFT code (181 atoms): 1,724 s on 16 vCPUs (Intel Xeon).", "r²SCAN single point in our DFT code, 2 runs (173 to 182 atoms): 239 to 310 s each on 16 vCPUs (AMD EPYC).", "r²SCAN relaxation in our DFT code (254 atoms): 582 s on 60 vCPUs (Intel Xeon).", "r²SCAN single point in our DFT code (254 atoms): 421 s on 60 vCPUs (AMD EPYC)."]}